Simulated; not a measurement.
{"formula": "LaPdAs", "space_group": "P6_3/mmc", "property": "barrier to an atom's migration", "of": {"atom": "La", "mechanism": "vacancy", "path": "the easiest"}, "method": {"name": "r²SCAN in a supercell, on paths from nudged elastic bands in the learned potential PET-MAD", "program": "The DFT code, with UPET 0.3.1 and ASE 3.30 for the paths", "known_error": ""}, "notes": ["The barrier is the least energy, above the lowest form of one isolated vacancy, at which the hops that were found join into an endless path. The energy to make the vacancy, its binding to other defects, and zero-point motion are left out.", "The supercell has 54 atoms and repeats every 11.1 Å, with the crystal's lattice held. The vacancy is neutral, since the crystal is a metal.", "The potential's own figures and the size corrections come from structures that the learned potential PET-MAD relaxed and DFT didn't. The potential was trained on r²SCAN.", "Each energy has its own size correction, for the strain between the defect and its periodic copies, which the potential finds in a cell of 324 atoms.", "The search follows a limited number of forms and hops, and can miss a lower path.", "Fixed settings of the search for hops, unless a run says otherwise: BFGS relaxes the defect's forms to 0.015 eV/Å or for 150 steps, whichever comes first. Each hop is first relaxed halfway along, in up to 5 of the roomiest ways past the atoms in between. Only hops that may bear on a barrier, and a few more, get a band, by one of those ways. Another way gets one only if its middle lies below that band's top, so a lower way can be missed. A band starts with 5 to 9 images between its ends, and has springs of 1 eV/Å² and the improved tangent. FIRE moves it to 0.3 eV/Å or for 25 steps, and then, with its top image climbing and looser limits for the others, to 0.04 eV/Å or for 80 steps. A band that passes a resting place is split there. A top image that hasn't settled is then moved on its own, by BFGS. A hop is given up if its ends relax to other places, if over 0.12 eV/Å is left on its top image, or if an atom jumps over 2.2 Å between images. In a larger cell BFGS relaxes each form and saddle to 0.01 eV/Å or for 110 steps, with a saddle kept from moving along its unstable mode, or along its band if none is found. It counts as lost there if its fastest atom's distance to one of its 4 nearest neighbours changes by over 0.3 Å. Any band still running 120 minutes into the search is stopped, and so is any relaxation at 180 minutes.", "Fixed settings of the denser bands in PET-MAD: up to 12 hops that still have no saddle, and may decide the easiest path or the barrier that was asked for, get such bands from two starts, and keep the lower. Those have 7 to 35 images between their ends, whatever number the run has set, and springs of 5 eV/Å². FIRE moves them whole for up to 250 steps, and only then do their top images climb, by BFGS. They are given up 220 minutes into the search, and in this potential the search's other two limits on time are 180 minutes longer than usual.", "Fixed settings of DFT's correction of a hop: it takes up to 10 quasi-Newton steps, which start from the potential's force constants and move no atom over 0.2 Å. They end once the next is predicted to change the energy by under 0.02 eV, or 0.06 after the last that is allowed, and that change is added. A saddle whose first forces reach 0.15 eV/Å (rms) is also tested by a step off it, if any step is left."], "caution": "Some of these results are doubtful; see the notes after them.", "values": {"barrier_eV": 2.36, "path_crosses_the_crystal": "in the ab plane", "hops_calculated_in_DFT": [{"between": "two La sites", "length_Å": 4.41, "direction": "along a", "saddle_above_the_lowest_form_eV": 2.36}], "neighbours_of_the_moving_atom": {"at_the_limiting_saddle": "2 Pd at 2.66 Å and 2 As at 2.87 Å", "nearest_other_atom_there": "Pd at 3.83 Å", "nearest_Pd_there_had_they_not_moved": "2.37 Å", "nearest_Pd_when_it_is_on_its_lattice_site": "6 at 3.24 Å"}, "size_correction_in_the_barrier_eV": -0.14, "by_the_learned_potential_alone": {"barrier_eV": 2.12, "energies_along_the_limiting_hop_without_size_correction_eV": [0.0, 0.33, 1.11, 1.89, 2.25, 1.9, 1.13, 0.35, 0.0], "limiting_hop_bows_by_Å": 0.0}}, "structure": {"cell": {"a": 4.407, "c": 8.007}, "sites": [["La", "2a", 0, 0, 0], ["Pd", "2c", "1/3", "2/3", 0.25], ["As", "2d", "1/3", "2/3", 0.75]], "relaxed_in": "r²SCAN", "starting_structure": "a calculated one from the Materials Project"}, "ground_state": {"method": "r²SCAN", "program": "dft", "energy_above_hull_meV_per_atom": 0, "magnetic_order": "none"}, "notes_on_the_results": {"notes": ["For the vacancy, DFT's energy is that of a structure which the potential relaxed and DFT didn't, since DFT's forces on it were already small. Only hops between La's own sites were tried, though in an alloy a path through another element's may be lower.", "On the potential's vacancy and saddle, r²SCAN found forces of 0.07 eV/Å (rms). Relaxing the saddle in r²SCAN moved atoms by up to 0.09 Å. That took 2 steps for the saddle.", "Of 3 candidate hops, the potential has a finished band for 2. The search dropped 1 of the 3 beforehand, for lying over about 5 eV halfway or for sliding to another resting place. With no correction for the cell's size, it has the limiting hop's top at 2.25 eV. The lowest hop that this calculation left to the potential is one of 4.00 Å along c, with its top at 3.25 eV.", "Joining hops into one network in all three directions takes 3.43 eV, by a calculation that rests partly on structures which only the potential relaxed.", "In the supercell the potential has 2.25 eV for the saddle that limits its own easiest path, and on the same structures, with no atom moved, a second potential, PET-OMat, has 2.27 eV."]}, "run_times": {"this_property": ["The learned potential PET-MAD, relaxations and nudged elastic bands for a vacancy's hops, then single points of the smaller cell in PET-OMat (53 atoms, at least 2 paths, minima and saddles relaxed again with 323 atoms): 91 s on 16 vCPUs (AMD EPYC).", "The learned potential PET-MAD, finite-difference Hessian to precondition DFT's steps, 2 runs (53 atoms): 62 to 64 s each on 4 vCPUs (AMD EPYC).", "r²SCAN single point, 4 runs (53 atoms, 50 k-points): 45 to 66 s each on 16 vCPUs (AMD EPYC), summing to 3.6 min.", "Together these used 91 vCPU-minutes."]}}